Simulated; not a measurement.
{"formula": "Hf6ZrAl", "space_group": "Amm2", "property": "optical response and colour of a metal", "method": {"name": "r²SCAN", "program": "dft", "known_error": "In our tests on 21 metals, its reflectance near 633 nm missed the measured one by 4 percentage points in the median, but by 19 to 28 in copper, TiN and AuAl₂, and in an earlier test by 38 in VN."}, "notes": ["The spectrum is that of independent particles, without local fields or spin–orbit coupling. The free electrons' damping isn't calculated, but taken as 0.1 eV. The transitions between bands are smeared by 0.1 eV, and their lifetimes, which would smooth peaks and dips, are left out.", "A reflectance is a flat surface's at normal incidence, and the colour is that of its mirror reflection in daylight. They and ε are means over polarisations. The film is free-standing and has that mean ε, and the sunlight is AM1.5G. The sphere is far smaller than the wavelength, and a value for a range is a mean over photon energy. The dip is the lowest clear local minimum from 390 to 750 nm, and its place is only rough.", "The lowest plasmon is taken as the first energy at which ε₁ rises through zero with an ε₂ under 2, or under 5 if that zero is sharp. The strongest peak of energy loss can lie far higher. Over 8 eV ε₁ often grazes zero, so the plasmon can be many eV wide, and another zero could have counted. Its energy hasn't been tested against measurement."], "structure": {"cell": {"a": 4.273, "b": 8.918, "c": 9.037}, "sites": [["Hf", "2a", 0, 0, 0], ["Hf", "2b", 0.5, 0, 0.2479], ["Hf", "4d", 0, 0.2441, 0.7501], ["Hf", "4e", 0.5, 0.2482, 0.0013], ["Zr", "2a", 0, 0, 0.5025], ["Al", "2b", 0.5, 0, 0.7518]], "relaxed_in": "r²SCAN", "starting_structure": "a calculated one from the Alexandria database"}, "values": {"unscreened_plasma_energy_of_free_electrons_eV": 3.07, "least_unscreened_plasma_energy_over_polarisations_eV": 2.51, "polarisation_of_plasmon_and_onset": "along c", "lowest_plasmon_eV": 16.58, "interband_onset_eV": null, "reflectance_percent": {"450 nm": 51, "550 nm": 61, "633 nm": 61, "650 nm": 62}, "permittivity_at_633_nm": {"ε1": -6.2, "ε2": 23}, "dip_in_reflectance": {"wavelength_nm": 390, "reflectance_percent": 44}, "interband_ε2": {"0.5 eV": 86, "0.75 eV": 70, "1 eV": 51, "1.25 eV": 36, "1.5 eV": 29, "2 eV": 23, "3 eV": 11, "5 eV": 8.4}, "plasmonic_quality_−ε1/ε2_at_633_nm": 0.27, "colour_CIELAB": {"L*": 82, "a*": -2, "b*": 8, "C*": 9}, "sunlight_absorbed_by_an_opaque_piece_percent": 38, "daylight_through_a_10_nm_film_percent": 23, "width_of_hyperbolic_range_eV": 0.0, "absorption_of_a_small_sphere_in_water_um2_per_um3": {"400 to 700 nm": 17, "700 to 1350 nm": 4.4}, "mean_interband_ε2_from_800_to_2500_nm": 52}, "ground_state": {"method": "r²SCAN", "program": "dft", "energy_above_hull_meV_per_atom": 74, "magnetic_order": "none"}, "notes_on_the_results": {"notes": ["The free electrons' plasma energy is 3.07 eV (2.5 along a, 3.3 along b and 3.4 along c). The plasmon is given for light polarised along c, where the crystal conducts best. That polarisation's ε₁ first rises through zero at 3.16 eV, but with an ε₂ of 11 that is too damped to count as a plasmon. The lowest zero that is sharp, or has little loss, is the plasmon at 16.58 eV.", "For light polarised along c, the ε₂ of the transitions between bands is already over 1 at 0.3 eV, the lowest energy that is looked at, so no onset is given. A clear window, in which it stays under 1 just above the plasmon, is looked for only where the plasmon lies under 5 eV.", "At 633 nm, depending on the polarisation, it reflects 56% along a, 64% along b and 65% along c, a contrast of 9 points.", "The absorption of a small sphere of it in water has no strong, clear peak between 0.5 and 5 eV, but rises to 64 μm² per μm³ by 5 eV. The sphere's plasmon needs ε₁ near −3.5 and a small ε₂.", "From 2.52 eV to 3.15 eV, ε₁ is negative for one polarisation and positive for another, and that is the widest of several such stretches. But to count as hyperbolic it has to be larger in size than ε₂ in both, and no such range is 0.05 eV wide. Within that stretch it comes nearest at 2.68 eV, where ε is 0.87 + 14i along a, −4.9 + 12i along b and −5.4 + 11i along c."]}, "run_times": {"this_property": ["r²SCAN single point with independent-particle optics (8 atoms, 350 k-points, 175-point k-mesh for the optics, 173 bands, k·p interpolation between the k-points): 5.7 min on 4 vCPUs (Intel Xeon)."]}}